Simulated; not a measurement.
{"formula": "Cu2HgGeSe2S2", "space_group": "C2", "property": "elastic stiffness", "method": {"name": "r²SCAN, from the stresses under strains of about 2% with the atoms relaxed, at 0 K", "program": "dft", "known_error": "In our tests of r²SCAN on semiconductors and insulators without moments, the bulk modulus was typically 6% from the measured one (167 crystals), and the shear modulus 4%, mostly too high (57)."}, "notes": ["The constants are the independent ones, in Voigt's notation, with x along a and y in the plane of a and b.", "The first three moduli are a polycrystal's, as Hill's means of Reuss's and Voigt's bounds, and they give the sound speeds and the Debye temperature. The hydrostatic bulk modulus is a single crystal's, in the limit of zero pressure. The minimum conductivity is Cahill's estimate of what vibrations alone would carry in the same solid fully disordered, at high temperature, and isn't the crystal's.", "An elastically stable crystal can still have unstable vibrations.", "The values leave out spin–orbit coupling.", "The remaining notes are on the crystal's structure and ground state.", "The ground state's two gaps alone don't show whether spin–orbit coupling has inverted the bands.", "r²SCAN puts Cu's and Ag's filled d levels too high, so such a compound's gap is typically 0.6 to 1.1 eV too narrow, and can close."], "caution": "Some of these results are doubtful; see the notes after them.", "values": {"bulk_modulus_GPa": 69.3, "shear_modulus_GPa": 26.5, "young_modulus_GPa": 70.5, "poisson_ratio": 0.33, "elastically_stable": true, "elastic_constants_GPa": {"C11": 103, "C12": 58.8, "C13": 44.9, "C22": 92.6, "C23": 59.1, "C33": 103, "C44": 37.7, "C55": 22.5, "C66": 38.0, "C15": -11.3, "C25": 0.0, "C35": 7.1, "C46": -1.5}, "density_g_per_cm3": 6.01, "hydrostatic_bulk_modulus_GPa": 69.2, "bulk_modulus_bounds_GPa": [69.2, 69.4], "shear_modulus_bounds_GPa": [24.3, 28.7], "universal_anisotropy_index": 0.9, "bulk_over_shear_modulus": 2.61, "young_moduli_along_x_y_z_GPa": [58.3, 45.5, 61.0], "linear_compressibilities_along_x_y_z_per_TPa": [5.18, 4.41, 4.85], "longitudinal_sound_speed_km_per_s": 4.17, "transverse_sound_speed_km_per_s": 2.1, "mean_sound_speed_km_per_s": 2.36, "debye_temperature_K": 252, "minimum_lattice_thermal_conductivity_W_per_m_K": 0.6}, "structure": {"cell": {"a": 12.11, "b": 5.64, "c": 5.656, "beta": 117.1}, "sites": [["Cu", "4c", 0.2505, 0, 0.2803], ["Hg", "2a", 0, 0.5024, 0], ["Ge", "2b", 0, 0.0176, 0.5], ["Se", "4c", 0.1398, 0.7805, 0.8652], ["S", "4c", 0.1323, 0.234, 0.4036]], "relaxed_in": "r²SCAN", "starting_structure": "a calculated one from the Open Quantum Materials Database"}, "ground_state": {"method": "r²SCAN", "program": "dft", "energy_above_hull_meV_per_atom": 19, "magnetic_order": "none"}, "notes_on_the_results": {"notes": ["A strain moves atoms by up to 0.07 Å, so a constant may depend on the strain's size. In one such metal, a shear constant was two fifths lower at a third of the strain, and in another it hardly changed."]}, "run_times": {"this_property": ["r²SCAN relaxation in a fixed cell for the elastic constants, 9 runs (8 atoms, 12×12×12 k-mesh): from 2.3 min (4 steps) to 11 min (7 steps) on 16 vCPUs (AMD EPYC), summing to 52 min.", "r²SCAN single point for the elastic constants (8 atoms, 12×12×12 k-mesh): 45 s on 16 vCPUs (AMD EPYC).", "Together these used 14 vCPU-hours."]}}